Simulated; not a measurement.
{"series": "exchange with a surface group, as the crystal changes (reaction: Ge₂H₆(g) + Cl* → GeH₃* + GeH₃Cl(g); face: (110); cover of the other sites: Cl)", "what_changes": "the crystal", "about": "These values are gathered from the members' own records, and the series may have further members that aren't given here. A pair of members is compared in the methods that have both. The methods disagree on it if two put it in opposite orders, each by more than any stated margin, and it's otherwise too close to tell if one is within that margin. Signs are counted likewise. A percentage is null where the mean size is within the margin. Agreement between methods doesn't show that they're right.", "quantities": [{"quantity": "the adsorption energy, in eV", "methods_and_checks": ["Plane-wave PAW DFT on slabs in the DFT code, with no zero-point terms. A learned potential proposed the structures, r²SCAN+rVV10 converged them, and any other method is a single point on those. This sort of step hasn't been checked against measurements. Where 17 of our saddles' energies from the gas were set against experiments, mostly for small molecules on silicon and metals, r²SCAN+rVV10 was off by 0.38 eV on average (70% of their mean size), and too low in 16. On the same structures the error was 0.30 eV (55%) in rev-vdW-DF2, 0.28 eV (51%) in RPBE. RPBE has no dispersion term, so can put a state that dispersion binds, as it does a large adsorbed molecule, far too high. The methods' agreement is therefore also counted without it."], "members": [{"member": "Ge, at a surface Ge atom", "note": "Its own record lists a doubt. Its path starts with one bond already parted, for which no saddle was located.", "r²SCAN+rVV10": -0.3, "HSE06-D3(BJ)": -0.32, "rev-vdW-DF2": -0.36, "RPBE": 0.14}, {"member": "Si, at a surface Si atom", "r²SCAN+rVV10": -0.25, "HSE06-D3(BJ)": -0.34, "rev-vdW-DF2": -0.25, "RPBE": 0.2, "ωB97M-V": -0.31}], "agreement": {"margin": 0.03, "all methods but RPBE": {"on_each_member's_sign": {"agree": 2, "disagree": 0}, "on_each_pair's_order": {"agree": 0, "disagree": 0, "too_close_to_tell": 1}}, "all methods": {"on_each_member's_sign": {"agree": 0, "disagree": 2}, "on_each_pair's_order": {"agree": 0, "disagree": 0, "too_close_to_tell": 1}}, "HSE06-D3(BJ) against r²SCAN+rVV10": {"on_each_member's_sign": {"agree": 2, "disagree": 0}, "on_each_pair's_order": {"agree": 0, "disagree": 0, "too_close_to_tell": 1}, "mean_difference": -0.055, "mean_absolute_difference_as_percent_of_the_mean_size": 20.0, "mean_absolute_difference_in_changes_between_members_as_percent_of_their_mean_size": 140.0}, "rev-vdW-DF2 against r²SCAN+rVV10": {"on_each_member's_sign": {"agree": 2, "disagree": 0}, "on_each_pair's_order": {"agree": 1, "disagree": 0}, "mean_difference": -0.03, "mean_absolute_difference_as_percent_of_the_mean_size": 10.9, "mean_absolute_difference_in_changes_between_members_as_percent_of_their_mean_size": 120.0}, "RPBE against r²SCAN+rVV10": {"on_each_member's_sign": {"agree": 0, "disagree": 2}, "on_each_pair's_order": {"agree": 1, "disagree": 0}, "mean_difference": 0.445, "mean_absolute_difference_as_percent_of_the_mean_size": 161.8, "mean_absolute_difference_in_changes_between_members_as_percent_of_their_mean_size": 20.0}}}, {"quantity": "the reaction energy, in eV", "methods_and_checks": ["Plane-wave PAW DFT on slabs in the DFT code, with no zero-point terms. A learned potential proposed the structures, r²SCAN+rVV10 converged them, and any other method is a single point on those. This sort of step hasn't been checked against measurements. Where 17 of our saddles' energies from the gas were set against experiments, mostly for small molecules on silicon and metals, r²SCAN+rVV10 was off by 0.38 eV on average (70% of their mean size), and too low in 16. On the same structures the error was 0.30 eV (55%) in rev-vdW-DF2, 0.28 eV (51%) in RPBE. RPBE has no dispersion term, so can put a state that dispersion binds, as it does a large adsorbed molecule, far too high. The methods' agreement is therefore also counted without it."], "members": [{"member": "Ge, at a surface Ge atom", "note": "Its own record lists a doubt.", "r²SCAN+rVV10": -0.44, "HSE06-D3(BJ)": -0.44, "rev-vdW-DF2": -0.56, "RPBE": -0.27}, {"member": "Si, at a surface Si atom", "r²SCAN+rVV10": 0.18, "HSE06-D3(BJ)": 0.14, "rev-vdW-DF2": 0.13, "RPBE": 0.38, "ωB97M-V": 0.08}], "agreement": {"margin": 0.03, "all methods but RPBE": {"on_each_member's_sign": {"agree": 2, "disagree": 0}, "on_each_pair's_order": {"agree": 1, "disagree": 0}}, "all methods": {"on_each_member's_sign": {"agree": 2, "disagree": 0}, "on_each_pair's_order": {"agree": 1, "disagree": 0}}, "HSE06-D3(BJ) against r²SCAN+rVV10": {"on_each_member's_sign": {"agree": 2, "disagree": 0}, "on_each_pair's_order": {"agree": 1, "disagree": 0}, "mean_difference": -0.02, "mean_absolute_difference_as_percent_of_the_mean_size": 6.5, "mean_absolute_difference_in_changes_between_members_as_percent_of_their_mean_size": 6.5}, "rev-vdW-DF2 against r²SCAN+rVV10": {"on_each_member's_sign": {"agree": 2, "disagree": 0}, "on_each_pair's_order": {"agree": 1, "disagree": 0}, "mean_difference": -0.085, "mean_absolute_difference_as_percent_of_the_mean_size": 27.4, "mean_absolute_difference_in_changes_between_members_as_percent_of_their_mean_size": 11.3}, "RPBE against r²SCAN+rVV10": {"on_each_member's_sign": {"agree": 2, "disagree": 0}, "on_each_pair's_order": {"agree": 1, "disagree": 0}, "mean_difference": 0.185, "mean_absolute_difference_as_percent_of_the_mean_size": 59.7, "mean_absolute_difference_in_changes_between_members_as_percent_of_their_mean_size": 4.8}}}]}